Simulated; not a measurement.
{"formula": "Al8SbAs7", "space_group": "F-43m", "property": "a dopant's or impurity's charge states, levels and formation energy", "of": {"defect": "Si on As's site", "site": ["As", "4b", 0.5, 0.5, 0.5]}, "series": ["Guests on As's site in Al8SbAs7 (F-43m)", "Si on As's site in different crystals"], "results": {"r²SCAN": {"method": {"name": "r²SCAN supercell at one k-point, searched from several starting structures in PBEsol, corrected for its size, and set against HSE06's band edges, with the energies of the states that are stable or nearly so from a larger supercell of 128 atoms at four k-points", "program": "VASP 6.6.1 for the supercells and the alignment of the band edges, and our DFT code for the host's permittivities, gap in HSE06 and competing phases, with our own scripts for the search, the relaxations and the size correction", "known_error": "As it's run here, 23 levels of single acceptors were 0.20 eV from measured ones on average, or 48% of their mean depth, and mostly too deep. It gave no value for 1 more, which may be the harder ones. The tests of the method as it's run here weren't blind: the calculation, and our rules for which values count, were refined after results on those cases had been seen, though nothing was fitted to them. With earlier builds and no larger supercell, a blind test missed our pass mark on 15 acceptors, whose depths were 0.20 eV from measured ones on average (75% of the mean depth), and mostly too large. Formation energies were checked only for 8 interstitial 3d metals in Si, and were 0.43 eV (16%) from measured ones on average, and mostly too low.", "formation_energies": "They are VASP's, all shifted by under 0.01 eV, which is our DFT code's difference from it on single points at a charge of −1, each with its own elements. That is because VASP's PAW files here are lighter."}, "values": {"host_band_gap_in_HSE06_eV": 1.65, "stable_charges": [0, -1], "transition_levels": [{"charges": "0/-1", "rests_on": "a hydrogen-like model with r²SCAN's band mass", "above_valence_band_eV": 0.08, "below_conduction_band_eV": 1.57, "kind": "shallow acceptor"}], "formation_energy_with_fermi_level_at_valence_band_top_eV": {"0": 1.44, "-1": 1.52}, "formation_energy_with_fermi_level_in_mid_gap_eV": 0.69, "growth_for_these_energies": {"favours_the_defect": "most", "chemical_potentials_from_elements_at_0_K_eV": {"Si": 0.0, "As": -1.25}, "in_equilibrium_with": ["the phases into which the crystal would decompose, in its place", "elemental Al", "elemental Si", "solid AlAs from the Materials Project"]}}, "bader_charges": {"method": "Bader's partition of r²SCAN's density in our DFT code, on VASP's structures and spins, in units of e. They are usually much smaller than formal charges.", "by_the_cell's_charge": {"−1": {"guest": -2.39, "atom_that_it_replaces": -2.09, "nearest_neighbours": [{"element": "Al", "count": 4, "mean_charge": 2.03, "in_the_perfect_crystal": 2.09}]}}}, "second_code": {"method": "Our DFT code repeated the stable states in r²SCAN as single points on VASP's structures and spins, with its own PAW files and its own energies of the elements. It then searched each for a lower electronic state, with the spin free and the atoms held. The structures, the band edges, any change in a larger supercell and any hydrogen-like estimate are taken from the first calculation, so those aren't checked.", "formation_energy_from_the_elements_in_mid_gap": {"VASP_eV": 1.94, "dft_eV": 1.94, "difference_as_percent": 0.2}, "search_by_charge": {"−1": "It found no state more than 0.05 eV lower."}}}, "HSE06": {"method": {"name": "HSE06 supercell at one k-point, with the atoms relaxed from where r²SCAN left them after a search in PBEsol, and corrected for its size, with r²SCAN's changes of energy in a larger supercell of 128 atoms at four k-points", "program": "Our DFT code, after the semilocal runs in VASP 6.6.1, with our own scripts for the search, the relaxations and the size correction", "known_error": "As it's run here, 22 levels of single acceptors were 0.12 eV from measured ones on average, or 29% of their mean depth. It gave no value for 2 more, which may be the harder ones. The tests of the method as it's run here weren't blind: the calculation, and our rules for which values count, were refined after results on those cases had been seen, though nothing was fitted to them."}, "values": {"host_band_gap_eV": 1.66, "stable_charges": [0, -1], "transition_levels": [{"charges": "0/-1", "rests_on": "a hydrogen-like model with r²SCAN's band mass", "above_valence_band_eV": 0.08, "below_conduction_band_eV": 1.58, "kind": "shallow acceptor"}]}}, "DD-RSH-CAM": {"method": {"name": "DD-RSH-CAM supercell at one k-point, with the atoms relaxed from where r²SCAN left them after a search in PBEsol, and corrected for its size, with r²SCAN's changes of energy in a larger supercell of 128 atoms at four k-points", "program": "Our DFT code, after the semilocal runs in VASP 6.6.1, with our own scripts for the search, the relaxations and the size correction", "known_error": "As it's run here, 20 levels of single acceptors were 0.53 eV from measured ones on average, or 122% of their mean depth, and mostly too deep. We count that as a miss. It gave no value for 4 more, which may be the harder ones. The tests of the method as it's run here weren't blind: the calculation, and our rules for which values count, were refined after results on those cases had been seen, though nothing was fitted to them."}, "values": {"host_band_gap_eV": 1.78, "stable_charges": [0, -1], "transition_levels": [{"charges": "0/-1", "rests_on": "a hydrogen-like model with r²SCAN's band mass", "above_valence_band_eV": 0.08, "below_conduction_band_eV": 1.71, "kind": "shallow acceptor"}]}}}, "agreement": "The functionals r²SCAN, HSE06 and DD-RSH-CAM agree that this defect can turn negative (an acceptor level), and that it is stable at a charge of 0 and −1. A level counts here however deep it is, and needn't dope the crystal. The one level that can be compared is (0/−1): r²SCAN, HSE06 and DD-RSH-CAM make it shallow by the same hydrogen-like model, and differ by 1% of the gap. These results aren't independent: the hybrids start from r²SCAN's structures and spins, or from each other's, and try no other charge, and r²SCAN takes HSE06's band edges.", "formation_energy_from_the_elements_in_mid_gap": {"about": "The guest comes from its element at 0 K, and any atom that it replaces returns to its own, so no compound limits their chemical potentials. The Fermi level is in the middle of HSE06's gap, and each method has its own lowest charge there. The elements have r²SCAN's structures and magnetic orders in each method, but for weak moments and moves worth under 0.05 eV, and any change that r²SCAN found in a larger supercell is added in each. Unless it's noted otherwise, the r²SCAN and rev-vdW-DF2 values are VASP's, shifted by our DFT code's difference from it on single points in r²SCAN. The HSE06 value comes from the same code and supercells as its levels, with no dispersion forces. The rev-vdW-DF2 value comes from single points in VASP on r²SCAN's structures and spins, at each charge within 0.5 eV of the lowest in r²SCAN. HSE06's and rev-vdW-DF2's formation energies haven't been checked against measurements.", "r²SCAN": {"program": "VASP, shifted towards our DFT code", "charge": -1, "energy_eV": 1.94}, "HSE06": {"program": "our DFT code", "charge": -1, "energy_eV": 1.89, "by_charge_with_fermi_level_at_valence_band_top_eV": {"−1": 2.72}}, "rev-vdW-DF2": {"program": "VASP, shifted towards our DFT code", "charge": -1, "energy_eV": 1.68}, "agreement": {"on_the_sign": "they agree", "spread_eV": 0.26, "spread_as_percent_of_the_mean_size": 14}}, "explaining_quantities": {"about": "These are for the first supercell, and the charges that came out stable, except those whose energy is only an estimate. Each functional relaxes from the last one's structure, and stops once it's predicted to gain under 8 meV more (16 in r²SCAN, after its first step), so distances may be a few hundredths of an Å off its own minimum, or still the last one's. One k-point can split bonds that should be equal, by as much as 6% for a soft centre in a narrow gap, and so a splitting of that size doesn't show a real distortion. A guest's move off its site may be false too. Orbitals are Kohn–Sham ones at the supercell's one k-point, which misses the band edges, and count from that functional's own valence-band top with no correction for the cell's charge, so they aren't transition levels. The nearest atoms needn't all be bonded.", "host_band_edges_on_r²SCAN's_structure_with_the_mean_potentials_aligned": {"r²SCAN": {"valence_band_top_eV": 0.0, "conduction_band_bottom_eV": 1.37}, "HSE06": {"valence_band_top_eV": -0.25, "conduction_band_bottom_eV": 1.4}}, "host_static_permittivity_in_r²SCAN_principal_values": [10.5, 10.5, 10.5], "r²SCAN": {"moments_and_shares": "within VASP's atomic spheres", "nearest_atoms_of_the_replaced_atom_Å": {"Al": [2.48, 2.48, 2.48, 2.48]}, "by_charge": {"-1": {"no_atom_moved_in_this_functional": true, "nearest_atoms_Å": {"Al": [2.42, 2.42, 2.42, 2.42]}, "guest_off_its_site_Å": 0.02, "largest_move_of_a_host_atom_Å": 0.07, "the_cell's_moment_μB": 0, "highest_filled_orbital": {"eV": -0.07, "percent_on_the_guest": 4}, "lowest_empty_orbital": {"eV": 1.87, "percent_on_the_guest": 1}}}}, "HSE06": {"moments_and_shares": "Hirshfeld's and Voronoi's, in our DFT code", "nearest_atoms_of_the_replaced_atom_Å": {"Al": [2.48, 2.48, 2.48, 2.48]}, "by_charge": {"-1": {"nearest_atoms_Å": {"Al": [2.42, 2.42, 2.42, 2.42]}, "guest_off_its_site_Å": 0.01, "largest_move_of_a_host_atom_Å": 0.07, "the_cell's_moment_μB": 0, "highest_filled_orbital": {"eV": -0.09, "percent_on_the_guest": 4}, "lowest_empty_orbital": {"eV": 2.18, "percent_on_the_guest": 0}}}}, "DD-RSH-CAM": {"moments_and_shares": "Hirshfeld's and Voronoi's, in our DFT code", "nearest_atoms_of_the_replaced_atom_Å": {"Al": [2.48, 2.48, 2.48, 2.48]}, "by_charge": {"-1": {"nearest_atoms_Å": {"Al": [2.42, 2.42, 2.42, 2.42]}, "guest_off_its_site_Å": 0.01, "largest_move_of_a_host_atom_Å": 0.07, "the_cell's_moment_μB": 0, "highest_filled_orbital": {"eV": -0.1, "percent_on_the_guest": 4}, "lowest_empty_orbital": {"eV": 2.3, "percent_on_the_guest": 0}}}}}, "structure": {"host": {"relaxed_in": "r²SCAN", "relaxed_by": "our DFT code", "cell": {"a": 11.485}, "sites": [["Al", "16e", 0.13, 0.13, 0.13], ["Al", "16e", 0.6246, 0.6246, 0.6246], ["Sb", "4a", 0, 0, 0], ["As", "4b", 0.5, 0.5, 0.5], ["As", "24g", 0.5005, 0.25, 0.25]], "starting_structure": "an ordered model of a disordered alloy, made by putting other elements into a structure from the Materials Project or the Crystallography Open Database and relaxing it with the learned potential PET-OMat"}, "defect_in_r²SCAN": {"supercell_vectors_Å": [[0.0, 11.485, 0.0], [-11.485, 0.0, 0.0], [0.0, 0.0, 11.485]], "the_16_nearest_atoms_from_the_guest_by_charge_Å": {"-1": [["Al", 1.39, -1.42, -1.39], ["Al", 1.39, 1.39, 1.42], ["Al", -1.42, 1.39, -1.39], ["Al", -1.4, -1.4, 1.4], ["As", 2.86, -0.03, -2.86], ["As", -0.03, 2.86, -2.86], ["As", 2.86, 2.86, 0.03], ["As", -2.88, 0.01, -2.87], ["As", -2.89, 2.87, -0.01], ["As", 0.01, -2.89, -2.87], ["As", 0.01, 2.87, 2.89], ["As", -2.88, -2.88, 0.02], ["As", 2.87, 0.01, 2.89], ["As", 2.87, -2.89, -0.01], ["As", -2.88, -0.02, 2.88], ["As", -0.02, -2.88, 2.88]]}}}, "notes": {"on all the methods": ["Charges from +1 to −1 were calculated, in a supercell of 64 atoms whose images lie 11.5 Å apart. There, at one mean-value k-point, away from Γ, VASP relaxed 24 defect structures with PBEsol, and then, with r²SCAN, the best at each charge that the defect held. A relaxation stops, often at its first step in the second functional, once it is predicted to gain under 4 meV more in the first or 8 meV in the second (16 after its first step), and that gain is counted. One that runs out of steps may have up to 50 meV left. The size correction (after Kumagai and Oba) uses a static permittivity of 10.5. Of the structures in PBEsol, 4 began from random distortions on the reported site, at a charge of −1. Where PBEsol left other forms near the best there, the lowest few were relaxed in r²SCAN too. That stage found no clearly lower state that is counted. Each of two sites of As had its own search through the charges. The numbers here are for the site As1, on which the defect costs least in r²SCAN, to within 0.05 eV, at a charge of −1.", "At a charge of −1, it has 4 Al at 2.42 Å, where As had 4 Al at 2.48 Å.", "The levels on the other site are only for information, and are from r²SCAN's energies in the first supercell, counted from HSE06's valence-band top. On As2 it costs 0.07 eV more in mid-gap, and has (0/−1) at 0.14 eV.", "Only the nearest neighbours are listed, so longer bonds may be left out.", "An element's sites are numbered in the order in which the structure lists them.", "Every value leaves out spin–orbit coupling, which in r²SCAN narrows the host's gap by 0.13 eV (9%).", "The host was relaxed with its symmetry kept. On a coarser k-mesh that both codes took, VASP's gap with the supercell's PAW files differs from our DFT code's in HSE06 by +0.020 eV (+1.2%), and in DD-RSH-CAM by +0.085 eV (+4.8%). The conduction-band bottom is set by our DFT code's gap, so depths below it from VASP's cells would change by as much against VASP's own.", "DD-RSH-CAM's share of exact exchange comes from the electronic permittivity in r²SCAN, and wasn't made self-consistent. Fitted to the screening in the random-phase approximation on r²SCAN's bands, its inverse range is 1.18 Å⁻¹.", "The search can still miss a lower structure. In 91 settled defects of a random sample, twelve further random starting structures at each charge that they held lowered the least energy at some Fermi level by over 0.1 eV in 11, in r²SCAN's first supercell. The median of those falls was 0.4 eV (17% of the gap), and the largest 1.9 eV. Counting unstable charges too, 27 of 424 states fell by over 0.1 eV. This record's values include no such further random structures.", "To scale any error here, 0.1 eV is 6% of this crystal's gap in HSE06. The tests and other runs of ours that the methods' notes cite mostly used earlier builds of the programs."], "on r²SCAN": ["Aligned by the mean electrostatic potential, HSE06's valence-band top lies 0.25 eV below r²SCAN's, and its conduction-band bottom 0.03 eV above r²SCAN's, whose gap is 1.37 eV with the supercell's settings. Unless it is said below, a deep level stays put while those edges move, so its depth changes by that edge's shift.", "With r²SCAN, VASP also relaxed the states that are stable or nearly so in a larger supercell, of 128 atoms whose images lie 16.2 Å apart, and corrected them likewise. That changed their energies by +0.02 eV at −1. In that cell they and the perfect crystal were last relaxed with four k-points in place of one, which by itself changed their energies by up to 0.01 eV. The results include those changes, while the structures are the first cell's. Any other charge takes the change of the nearest one that was repeated. Counting from the valence-band top, the first cell alone gave (0/−1) shallow, about 0.078 eV from the valence-band top by a hydrogen-like model.", "The level (0/−1) is shallow: no deeper state of its hole was found by a search that began in PBEsol, and a hydrogen-like model with a calculated band mass of 0.63 free-electron masses binds it by roughly 0.078 eV.", "These energies put the crystal 20 meV per atom above its competing phases of other formulas, which is within the functional's error, so it is taken as level with them, which narrows the chemical potentials' range or fixes them.", "With the Fermi level less than 0.13 eV below the conduction-band bottom its energy is below zero, so it would form until it had pushed the Fermi level back.", "The chemical potentials rest on energies at 0 K in r²SCAN, by our DFT code, of the elements, the host and any competing phases, each relaxed within its symmetry and searched for lower magnetic states in small cells. Those phases were picked from lists of known and predicted crystals by earlier calculations and learned potentials' estimates, so one may have been missed. Unmeasured cells that seem to be only the host with a little of the guest weren't counted."], "on HSE06": ["Our DFT code then relaxed the perfect cell and two of the defect's structures in HSE06, on the same lattice. The perfect cell's atoms moved by up to 0.01 Å, which gained 0.00 eV, and the defect's structures were given the same moves beforehand. The valence-band top and the gap of 1.66 eV are HSE06's by our DFT code for the crystal's own cell, whose atoms were relaxed likewise, but on a k-mesh and with its symmetry kept. That widened the gap by 0.01 eV.", "At each structure's end our DFT code searched for a lower electronic state, with the net spin free. The atoms were held in that search, so it can miss a state that is lower only once they have moved. For the states that count it found none more than 0.03 eV lower.", "With r²SCAN, VASP also relaxed the states that are stable or nearly so in a larger supercell, of 128 atoms whose images lie 16.2 Å apart, and corrected them likewise. That changed their energies by +0.02 eV at −1. In that cell they and the perfect crystal were last relaxed with four k-points in place of one, which by itself changed their energies by up to 0.01 eV. HSE06 wasn't run in that cell, and its energies at those charges are given the same changes. Any other charge takes the change of the nearest one that was repeated.", "As the Fermi level rises through the gap, the defect's charge goes from 0 to −1. (0/−1) is shallow: no deeper state of its hole was found, and a hydrogen-like model with a calculated band mass of 0.63 free-electron masses binds it by roughly 0.078 eV. No positive state was found to be stable in the gap.", "Counting from the valence-band top, the study from r²SCAN's energies, in HSE06's gap of 1.65 eV on r²SCAN's structure, has (0/−1) shallow, about 0.078 eV from the valence-band top by a hydrogen-like model.", "In HSE06 some of the charge is in a band at a charge of 0, so that state is left out.", "The defect's own relaxation in HSE06 gained 0.00 eV at −1.", "These further numbers aren't settled. A state at a charge of 0 isn't counted, since some of the charge is in a band. If it is counted, then by HSE06's own states, at 0 and −1, (0/−1) lies 0.12 eV above the valence-band top. The energy of so spread a hole depends on the cell. At its one k-point, the perfect crystal's highest filled level lies 0.19 eV below the valence-band top, and the hole gains up to 0.09 eV by exchange with itself.", "A shallow level's depth isn't the hybrid's own, since the model takes the mass and permittivity that the study in r²SCAN used."], "on DD-RSH-CAM": ["Our DFT code then relaxed the perfect cell and two of the defect's structures in DD-RSH-CAM, on the same lattice. The perfect cell's atoms moved by up to 0.01 Å, which gained 0.00 eV, and the defect's structures were given the same moves beforehand. The valence-band top and the gap of 1.78 eV are DD-RSH-CAM's by our DFT code for the crystal's own cell, whose atoms were relaxed likewise, but on a k-mesh and with its symmetry kept. That hardly changed the gap. DD-RSH-CAM's share of exact exchange falls from 100% at short range to 12% at long range, which is the inverse of the crystal's electronic permittivity, and is half way between at 0.4 Å.", "At each structure's end our DFT code searched for a lower electronic state, with the net spin free. The atoms were held in that search, so it can miss a state that is lower only once they have moved. For the states that count it found none more than 0.03 eV lower.", "With r²SCAN, VASP also relaxed the states that are stable or nearly so in a larger supercell, of 128 atoms whose images lie 16.2 Å apart, and corrected them likewise. That changed their energies by +0.02 eV at −1. In that cell they and the perfect crystal were last relaxed with four k-points in place of one, which by itself changed their energies by up to 0.01 eV. DD-RSH-CAM wasn't run in that cell, and its energies at those charges are given the same changes. Any other charge takes the change of the nearest one that was repeated.", "As the Fermi level rises through the gap, the defect's charge goes from 0 to −1. (0/−1) is shallow: no deeper state of its hole was found, and a hydrogen-like model with a calculated band mass of 0.63 free-electron masses binds it by roughly 0.078 eV. No positive state was found to be stable in the gap.", "Counting from the valence-band top, the study from r²SCAN's energies, in HSE06's gap of 1.7 eV, has (0/−1) shallow, about 0.078 eV from the valence-band top by a hydrogen-like model.", "In DD-RSH-CAM some of the charge is in a band at a charge of 0, so that state is left out.", "The defect's own relaxation in DD-RSH-CAM gained 0.00 eV at −1.", "These further numbers aren't settled. A state at a charge of 0 isn't counted, since some of the charge is in a band. If it is counted, then by DD-RSH-CAM's own states, at 0 and −1, (0/−1) lies 0.21 eV above the valence-band top. The energy of so spread a hole depends on the cell. At its one k-point, the perfect crystal's highest filled level lies 0.19 eV below the valence-band top, and the hole gains up to 0.19 eV by exchange with itself.", "A shallow level's depth isn't the hybrid's own, since the model takes the mass and permittivity that the study in r²SCAN used."]}, "run_times": ["HSE06 single point, with a search for lower states, in our DFT code (64 atoms): 121 s on 8 vCPUs (AMD EPYC).", "HSE06 relaxation, with a search for lower states, in our DFT code, 3 runs (64 atoms): 130 to 818 s each on 8 vCPUs (AMD EPYC, Intel Xeon).", "HSE06 band edges of the host in our DFT code (16 atoms): 17 s on 16 vCPUs (AMD EPYC).", "HSE06 relaxation of the host's own cell in our DFT code (16 atoms): 30 s on 8 vCPUs (AMD EPYC).", "HSE06 band edges of the host in our DFT code (16 atoms): 30 s on 8 vCPUs (AMD EPYC).", "DD-RSH-CAM single point, with a search for lower states, in our DFT code (64 atoms): 166 s on 8 vCPUs (AMD EPYC).", "DD-RSH-CAM relaxation, with a search for lower states, in our DFT code, 3 runs (64 atoms): 114 to 702 s each on 8 vCPUs (AMD EPYC, Intel Xeon).", "DD-RSH-CAM band edges of the host in our DFT code (16 atoms): 21 s on 16 vCPUs (AMD EPYC).", "DD-RSH-CAM relaxation of the host's own cell in our DFT code (16 atoms): 45 s on 8 vCPUs (AMD EPYC).", "HSE06 single point of a reference in our DFT code, 2 runs (2 atoms): 7 to 28 s each on 8 vCPUs (AMD EPYC).", "r²SCAN single point, with a search for lower states, in our DFT code, 2 runs (64 atoms): 43 to 60 s each on 8 vCPUs (AMD EPYC, Intel Xeon).", "r²SCAN single point of a reference in our DFT code, 2 runs (2 atoms): 2 to 5 s each on 8 vCPUs (AMD EPYC)."]}